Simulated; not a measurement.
{"material": "amorphous Ta₇₇Ga₁₄Si₉ oxide", "family": "optical oxide films and glasses", "design": {"base": "Ta", "second": "Si", "second_percent": 9, "third": "Ga", "third_percent": 14, "fourth": null, "fourth_percent": 0}, "nominal_atomic_percent": {"Ga": 4.22, "O": 69.83, "Si": 2.71, "Ta": 23.23}, "method": "One cell of this glass, which learned potentials quenched from the melt and DFT then relaxed. One cell's values scatter about the glass's. Springs kept the hot anions from pairing. So fast a quench leaves more disorder than a real glass has, and the composition may really crystallise or unmix. VASP then calculated the cells in r²SCAN+rVV10 at one k-point, without spin. A cell counts as relaxed if no force is over 0.15 eV/Å. A learned potential proposes how the ions follow a strain or a field, and directions in which it slides are pinned. That can leave one cell's modulus a fifth too high. The moduli are Voigt's averages, an upper bound. Neighbours are counted within 1.32 times the cation's usual distance to its three nearest anions, and their means are over the cations. The mean bond length averages each kind of bond's median. The formation energy is from the elements' crystals and molecules, whose runs had their own cutoff and k-meshes, with no correction. The electrons' responses are plain r²SCAN's. The spectrum is of independent electrons on a finer mesh, with the empty bands raised by HSE06's shift. Tauc's line is fitted where α is 30,000 to 200,000 per cm, and no gap is given where it ends well below the cells' lowest transitions. The index is at 633 nm, from ε∞ in a finite field, with that spectrum's dispersion.", "check_against_measurements": {"summary": "Against measurements on dense films and bulk glasses of oxides and oxynitrides, this method's mean error, and its root-mean-square error in a change, were: density 1% low and 5% (45 cases); Young's modulus 18% low and 21% (29 cases); index 1% high and 3% (34 cases); dielectric constant κ 3% low and 37% (76 cases); Tauc gap 13% low and 23% (31 cases, and 1 with no value). Over amorphous materials of all sorts, they were 1% high and 2% for 50 bond lengths, and 1% high and 13% for 53 coordination numbers. No formation energy or thermal conductivity was compared.", "properties": {"density": {"bar": "met", "least_change_taken_as_resolved": "12%"}, "Young's modulus": {"bar": "missed, with an error in a change of 21% (23% among films), against a bar of 11% and 64% for predicting no change", "least_change_taken_as_resolved": "26%"}, "refractive index": {"bar": "missed, with an error in a change of 4.1% among films, against a bar of 3.5% and 19% for predicting no change", "least_change_taken_as_resolved": "7%"}, "dielectric constant κ": {"bar": "missed, with an error in a change of 37% (45% among films), against a bar of 15% and 90% for predicting no change", "least_change_taken_as_resolved": "57%"}, "Tauc gap": {"bar": "missed, with an error in a change of 23%, against a bar of 9% and 39% for predicting no change", "least_change_taken_as_resolved": "26%"}, "mean bond length": {"bar": "missed, with an error in a change of 2.7% among films, against a bar of 2% and 22% for predicting no change", "least_change_taken_as_resolved": "4%"}, "mean coordination number": {"bar": "missed, with an error in a change of 13% (15% among films), against a bar of 10% and 69% for predicting no change", "least_change_taken_as_resolved": "17%"}}}, "atoms_in_the_cell": {"Ga": 4, "O": 72, "Si": 3, "Ta": 24}, "density_g_per_cm3": 6.829, "youngs_modulus_gpa": 88.867, "mean_coordination": 5.323, "mean_bond_length_angstrom": 1.921, "formation_energy_ev_per_atom": -2.898, "static_dielectric_constant": 15.003, "refractive_index": 2.018, "tauc_gap_ev": 4.56, "bulk_modulus_gpa": 73.12, "shear_modulus_gpa": 34.247, "electronic_dielectric_constant": 3.918, "hse06_gap_between_levels_at_gamma_ev": 4.442, "failures": [], "structure_from_the_learned_potential": {"cubic_cell_side_angstrom": 11.302, "positions_angstrom": {"Ga": [[1.92, 6.776, 7.74], [6.285, 3.218, 4.722], [1.863, 1.759, 1.65], [10.751, 6.501, 2.209]], "O": [[0.583, 7.019, 3.627], [11.251, 5.178, 5.144], [2.746, 10.559, 10.704], [8.198, 3.95, 8.393], [2.154, 5.068, 7.004], [0.304, 9.124, 4.901], [9.7, 11.254, 9.357], [9.091, 7.293, 4.935], [1.216, 2.71, 5.692], [3.495, 9.012, 5.509], [6.625, 3.546, 2.916], [7.148, 10.668, 8.518], [5.645, 8.283, 8.528], [5.239, 10.887, 6.941], [7.803, 9.711, 2.615], [5.401, 2.237, 8.545], [6.577, 7.362, 3.57], [9.978, 3.169, 6.672], [6.957, 6.238, 1.233], [0.802, 0.404, 4.456], [3.896, 3.298, 6.52], [10.048, 3.662, 10.593], [3.738, 7.049, 7.559], [1.738, 4.846, 11.218], [4.693, 5.387, 2.19], [7.981, 3.874, 0.527], [10.205, 4.719, 2.222], [7.61, 3.891, 5.771], [0.272, 6.905, 0.674], [2.359, 2.179, 3.329], [5.351, 3.573, 11.268], [1.162, 7.056, 9.311], [3.84, 6.467, 10.284], [5.512, 6.833, 5.743], [1.424, 7.477, 6.142], [8.208, 8.689, 11.204], [1.233, 0.052, 1.455], [7.85, 6.906, 7.222], [2.856, 2.236, 0.177], [3.043, 9.651, 8.159], [7.937, 1.657, 7.279], [3.304, 0.933, 8.483], [9.211, 8.819, 8.976], [3.029, 3.418, 9.361], [5.901, 1.624, 5.644], [10.245, 10.6, 3.069], [5.236, 5.093, 7.87], [3.703, 7.883, 3.103], [0.668, 11.3, 7.411], [5.024, 4.638, 4.737], [6.641, 0.729, 2.448], [10.513, 8.349, 7.035], [6.772, 5.739, 9.971], [10.67, 5.971, 7.262], [0.416, 2.71, 0.906], [7.585, 11.252, 0.117], [9.238, 1.755, 2.139], [2.566, 8.2, 0.692], [0.538, 3.803, 8.589], [8.087, 0.431, 4.747], [3.181, 6.278, 4.827], [3.098, 0.937, 5.643], [5.897, 9.128, 0.983], [9.231, 7.462, 2.202], [9.08, 10.623, 6.76], [6.909, 9.334, 5.82], [1.673, 9.548, 3.053], [0.98, 1.338, 9.853], [4.057, 10.85, 1.918], [9.461, 6.184, 9.823], [0.513, 9.698, 9.326], [5.094, 0.709, 10.981]], "Si": [[0.344, 10.32, 3.795], [8.397, 3.164, 6.954], [1.897, 1.552, 4.745]], "Ta": [[0.346, 4.038, 6.656], [7.619, 8.07, 1.539], [5.858, 10.997, 1.1], [1.351, 3.222, 10.205], [8.239, 10.284, 9.957], [8.467, 0.128, 3.0], [1.83, 6.718, 11.016], [9.923, 3.236, 1.199], [4.382, 1.528, 6.951], [5.236, 6.519, 9.114], [7.331, 0.022, 6.593], [1.81, 11.115, 9.124], [4.432, 9.128, 7.202], [2.555, 10.045, 1.197], [4.423, 2.309, 10.17], [10.578, 10.194, 7.902], [7.246, 7.603, 5.44], [8.426, 4.661, 10.066], [9.427, 7.146, 8.168], [6.233, 4.498, 1.389], [4.807, 6.479, 3.699], [2.237, 8.12, 4.412], [4.042, 5.18, 6.382], [10.924, 7.055, 5.416]]}}, "structure_relaxed_by_dft": {"cubic_cell_side_angstrom": 11.252, "positions_angstrom": {"Ga": [[1.909, 6.728, 7.712], [6.223, 3.179, 4.653], [1.886, 1.747, 1.669], [10.678, 6.558, 2.206]], "O": [[0.6, 7.0, 3.61], [11.219, 5.141, 5.087], [2.782, 10.503, 10.697], [8.212, 3.984, 8.307], [2.142, 5.034, 6.944], [0.267, 9.094, 4.897], [9.689, 11.238, 9.301], [9.039, 7.226, 4.922], [1.212, 2.66, 5.673], [3.479, 9.002, 5.519], [6.586, 3.573, 2.866], [7.123, 10.652, 8.507], [5.644, 8.219, 8.517], [5.215, 10.849, 6.95], [7.533, 9.785, 2.519], [5.4, 2.237, 8.484], [6.553, 7.344, 3.532], [9.921, 3.125, 6.557], [7.051, 6.201, 1.21], [0.747, 0.407, 4.382], [3.867, 3.269, 6.443], [10.044, 3.655, 10.56], [3.728, 7.006, 7.514], [1.69, 4.831, 11.191], [4.68, 5.43, 2.073], [7.963, 3.79, 0.514], [10.117, 4.782, 2.22], [7.541, 3.884, 5.707], [0.199, 6.933, 0.633], [2.421, 2.142, 3.35], [5.318, 3.503, 11.202], [1.076, 7.016, 9.245], [3.757, 6.408, 10.2], [5.46, 6.802, 5.698], [1.418, 7.444, 6.117], [8.301, 8.684, 11.176], [1.265, 0.031, 1.473], [7.785, 6.868, 7.217], [2.857, 2.203, 0.177], [3.051, 9.58, 8.181], [7.876, 1.671, 7.257], [3.326, 0.923, 8.518], [9.132, 8.802, 8.896], [3.012, 3.397, 9.325], [5.852, 1.588, 5.6], [10.123, 10.485, 3.016], [5.234, 5.052, 7.792], [3.707, 7.916, 3.087], [0.738, 11.197, 7.371], [4.979, 4.624, 4.653], [6.608, 0.86, 2.456], [10.491, 8.289, 7.026], [6.687, 5.619, 9.977], [10.604, 5.916, 7.214], [0.434, 2.71, 0.944], [7.663, 0.009, 0.184], [9.231, 1.813, 2.238], [2.551, 8.135, 0.699], [0.52, 3.774, 8.542], [8.049, 0.429, 4.747], [3.154, 6.275, 4.764], [3.05, 0.852, 5.661], [5.874, 9.027, 0.812], [9.199, 7.591, 2.285], [9.05, 10.583, 6.735], [6.852, 9.289, 5.823], [1.634, 9.481, 3.036], [0.971, 1.313, 9.822], [4.118, 10.758, 1.979], [9.377, 6.185, 9.832], [0.492, 9.649, 9.336], [5.147, 0.662, 10.977]], "Si": [[0.287, 10.257, 3.746], [8.349, 3.164, 6.883], [1.887, 1.501, 4.735]], "Ta": [[0.338, 4.002, 6.61], [7.58, 8.056, 1.51], [5.909, 10.9, 1.156], [1.338, 3.199, 10.171], [8.24, 10.278, 9.943], [8.395, 0.197, 2.98], [1.776, 6.693, 10.951], [9.891, 3.266, 1.231], [4.348, 1.515, 6.926], [5.198, 6.45, 9.075], [7.283, 0.029, 6.585], [1.813, 11.03, 9.123], [4.44, 9.077, 7.2], [2.6, 9.973, 1.238], [4.4, 2.216, 10.11], [10.545, 10.137, 7.851], [7.204, 7.555, 5.427], [8.402, 4.615, 10.018], [9.38, 7.102, 8.152], [6.212, 4.484, 1.321], [4.788, 6.465, 3.628], [2.235, 8.101, 4.41], [4.022, 5.159, 6.319], [10.875, 7.011, 5.389]]}}, "run_times": ["melt and quench on the learned potential PET-MAD-S 1.6 (with VASP's single points, to correct its pressure), 6 runs (99 to 103 atoms): 8,475 to 10,107 s each on 4 vCPUs (AMD EPYC).", "r²SCAN+rVV10 relaxation in VASP, 6 runs (99 to 103 atoms): 929 to 3,738 s each on 16 vCPUs (AMD EPYC).", "r²SCAN response to a field in VASP, 4 runs (99 to 103 atoms): 1,992 to 4,101 s each on 16 vCPUs (AMD EPYC).", "r²SCAN+rVV10 force constants in VASP, 4 runs (99 to 103 atoms): 974 to 1,480 s each on 16 vCPUs (AMD EPYC, Intel Xeon).", "r²SCAN+rVV10 elastic constants in VASP, 6 runs (99 to 103 atoms): 1,611 to 2,507 s each on 16 vCPUs (AMD EPYC, Intel Xeon).", "HSE06 levels in VASP, 4 runs (99 to 103 atoms): 257 to 446 s each on 16 vCPUs (AMD EPYC).", "r²SCAN optical spectrum in VASP, 4 runs (99 to 103 atoms): 613 to 1,357 s each on 16 vCPUs (AMD EPYC, Intel Xeon).", "r²SCAN response to a field in VASP (again, by damped steps, as the Born charges had missed their sum rule) (103 atoms): 5,213 s on 16 vCPUs (AMD EPYC)."]}